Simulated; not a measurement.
{"formula": "CsScH2As2O8", "space_group": "P2_1/c", "property": "orbital make-up of the electronic states", "method": {"name": "r²SCAN, with Löwdin's projections of the states", "program": "our DFT code", "known_error": "In our tests on 61 crystals, our DFT code and VASP agreed within 0.05 eV on a centre and 1 point on a share nine times in ten, but another choice of orbitals often changes a share by 10 to 60% of itself, and typically moves a centre by 0.1 eV, or by 0.3 for an early metal's d and 0.7 for a metal's p."}, "notes": ["Our DFT code projects the states on free atoms' orbitals, made orthogonal by Löwdin's method, and our own script averages over energy, so counts and shares are approximate.", "A shell's centre is the mean energy of the middle 80% of its filled states, over all its element's atoms, and its marks are the means around their 10% and 90% points. Its count includes its share of the bonds, so a formally empty shell has one too.", "What a shell has below the lowest energy that is counted, as in the 2s bands of N, O and F, is left out, so its count can be short.", "Energies are from the valence-band top, and states are counted down to −12 eV, or −17 for Cs 5p and As 4s. A shell may have gaps between its marks, so its centre is a mean and needn't be a level. Weight in a distant band can pull a mark far out, and the centre too.", "The shares of the highest filled and the lowest empty state are means over any states that are degenerate with them. Those within 0.3 eV can differ, since a flatter band nearby can outweigh that state.", "The empty d shell of Cs isn't projected on, so the other atoms' shares take in part of that weight.", "The d shell of Sc is wide enough to take in part of the neighbours' states, so its weight in the filled states can be too high.", "These states are calculated without spin–orbit coupling, which would split Cs 5p.", "The remaining notes are on the crystal's structure and ground state.", "The gap in r²SCAN is typically 20 to 30% too narrow, by our tests."], "caution": "Some of these results are doubtful; see the notes after them.", "structure": {"cell": {"a": 5.559, "b": 9.405, "c": 15.026, "beta": 95.66}, "sites": [["Cs", "4e", 0.2338, 0.0048, 0.3925], ["Sc", "4e", 0.2459, 0.0351, 0.8466], ["H", "4e", 0.243, 0.7076, 0.5378], ["H", "4e", 0.3279, 0.1916, 0.6718], ["As", "4e", 0.2143, 0.1499, 0.0595], ["As", "4e", 0.2785, 0.7503, 0.1892], ["O", "4e", 0.0713, 0.6308, 0.7123], ["O", "4e", 0.0749, 0.6141, 0.4241], ["O", "4e", 0.229, 0.5914, 0.2327], ["O", "4e", 0.2418, 0.1794, 0.9518], ["O", "4e", 0.2579, 0.7072, 0.0753], ["O", "4e", 0.2809, 0.183, 0.6062], ["O", "4e", 0.4102, 0.0317, 0.1063], ["O", "4e", 0.4374, 0.1955, 0.7792]], "relaxed_in": "r²SCAN", "starting_structure": "a measured one from the Crystallography Open Database"}, "values": {"filled_shells": {"Cs 5p": {"electrons_per_atom": 6.0, "centre_eV": -5.86, "lower_mark_eV": -6.3, "upper_mark_eV": -5.0}, "Sc 3d": {"electrons_per_atom": 1.1, "centre_eV": -2.64, "lower_mark_eV": -5.8, "upper_mark_eV": -0.9}, "H 1s": {"electrons_per_atom": 0.3, "centre_eV": -6.58, "lower_mark_eV": -8.8, "upper_mark_eV": -3.5}, "As 4s": {"electrons_per_atom": 0.5, "centre_eV": -8.38, "lower_mark_eV": -8.8, "upper_mark_eV": -6.3}, "As 4p": {"electrons_per_atom": 1.2, "centre_eV": -4.49, "lower_mark_eV": -6.5, "upper_mark_eV": -2.6}, "O 2p": {"electrons_per_atom": 5.0, "centre_eV": -2.21, "lower_mark_eV": -6.0, "upper_mark_eV": -0.4}}, "shares_within_0.3_eV_of_the_valence_band_top_percent": {"O 2p": 98, "Sc 3d": 1, "the rest": 1}, "shares_within_0.3_eV_of_the_conduction_band_bottom_percent": {"As 4s": 18, "O 2p": 18, "Sc 3d": 9, "H 1s": 3, "As 4p": 1, "the rest": 50}, "shares_of_the_highest_filled_state_percent": {"O 2p": 98, "the rest": 1}, "shares_of_the_lowest_empty_state_percent": {"As 4s": 17, "O 2p": 16, "Sc 3d": 5, "H 1s": 3, "As 4p": 1, "the rest": 58}}, "ground_state": {"method": "r²SCAN", "program": "our DFT code", "energy_above_hull_meV_per_atom": 0, "magnetic_order": "none"}, "notes_on_the_results": {"notes": ["The highest energy at which Cs 5p holds most of the states is −5.48 eV, and the next band begins 0.65 eV above that.", "The rest of the states lies in shells that aren't named, such as most elements' outer s, or in no orbital, as between the atoms. At the conduction-band bottom it is so large that the named shells are a poor description. Most metals' empty p shells aren't projected on, so their neighbours' counts and shares take in part of that weight."]}, "run_times": {"this_property": ["Our DFT code, r²SCAN single point with density of states (56 atoms, 45 k-points, 240-point k-mesh for the density of states): 6.3 min on 16 vCPUs (Intel Xeon)."]}}